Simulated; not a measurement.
{"formula": "YFeSn3", "space_group": "Cmmm", "property": "Mössbauer parameters", "of": {"nucleus": "119Sn"}, "method": {"name": "r²SCAN", "program": "dft", "known_error": "In our tests its isomer shifts missed 27 measured ones by 0.12 mm/s on average, and its splittings were typically a quarter off, and too large for tin(II)."}, "notes": ["The parameters are for atoms at rest. Velocities are for the γ ray of 23.87 keV. The splitting has the sign of eQVzz, for the excited level's tabulated quadrupole moment Q of −132 mb (Stone, IAEA, INDC(NDS)-0833, 2021). A site's number counts its element's sites in the structure's order.", "The hyperfine field rests on the calculated magnetic order, leaves out its orbital and dipolar parts, and isn't given as a value. At Sb in Pd₂MnSb it was 15% too large (Phys. Rev. C 13, OSTI 7362589).", "The isomer shift is against CaSnO₃ or SnO₂, from the density at the nucleus by a straight line that is fitted to the measured shifts of 27 sites. How well it ranks similar crystals hasn't been tested.", "Spin–orbit coupling is left out, which can move the gradients at and beside Sn. In our tests it moved some heavy elements' by next to nothing, and Bi's in Bi₂Se₃ by over half.", "The gradients are those of the magnetic state, whose order, uneven filling of the orbitals or slight distortion can give a site a gradient or an asymmetry that the structure's symmetry forbids.", "The remaining notes are on the crystal's structure and ground state.", "r²SCAN puts the magnetic metals Cr, Fe and Co too low in energy beside many of their compounds, so one that has been made can seem unstable, most of all where that element is among its competing phases. r²SCAN puts grey tin, the reference for Sn, about 0.1 eV per atom too far below white tin, the metal (against the real difference in Mehl et al., arXiv:2010.07168). So a metal's formation energy can be about 0.1 eV too high for each Sn atom, as our fit to measured intermetallics also finds, with a wide scatter. That changes its energy above the hull only where elemental Sn is a competing phase.", "r²SCAN can give a metal moments that are too large, or that the real one lacks, and can choose the wrong order."], "caution": "The crystal's structure or ground state is in some doubt; see the notes after the results.", "structure": {"cell": {"a": 4.497, "b": 24.075, "c": 4.453}, "sites": [["Y", "4i", 0, 0.1681, 0], ["Fe", "4j", 0, 0.3889, 0.5], ["Sn", "4i", 0, 0.4395, 0], ["Sn", "4j", 0, 0.061, 0.5], ["Sn", "4j", 0, 0.2863, 0.5]], "relaxed_in": "r²SCAN", "starting_structure": "a guess, made by putting other elements into a known structure and scaling its cell"}, "values": {"sites": {"Sn1": {"isomer_shift_mm_per_s": 1.95, "quadrupole_splitting_mm_per_s": -1.51, "Vzz_1e21_V_per_m2": 17.2, "asymmetry": 0.62, "Vzz_axis": "along a", "contact_hyperfine_field_T": null}, "Sn2": {"isomer_shift_mm_per_s": 1.93, "quadrupole_splitting_mm_per_s": -1.49, "Vzz_1e21_V_per_m2": 17.6, "asymmetry": 0.36, "Vzz_axis": "along c", "contact_hyperfine_field_T": null}, "Sn3": {"isomer_shift_mm_per_s": 1.84, "quadrupole_splitting_mm_per_s": -0.95, "Vzz_1e21_V_per_m2": 11.1, "asymmetry": 0.44, "Vzz_axis": "along a", "contact_hyperfine_field_T": null}}, "mean_isomer_shift_mm_per_s": 1.9}, "ground_state": {"method": "r²SCAN", "program": "dft", "energy_above_hull_meV_per_atom": 169, "magnetic_order": "antiferromagnetic"}, "notes_on_the_results": {"notes": ["At Sn1 the calculation gives a contact hyperfine field of size 32.3 T.", "At Sn2 the calculation gives a contact hyperfine field of size 0.3 T.", "At Sn3 the calculation gives a contact hyperfine field of size 6.3 T.", "By Löwdin's projections, Sn1's valence shell holds 1.42 s and 2.81 p electrons, of which the p orbital along the axis of Vzz holds 0.84 electrons, and the two across it 0.98 each on average; Sn2's valence shell holds 1.42 s and 2.79 p electrons, of which the p orbital along the axis of Vzz holds 0.83 electrons, and the two across it 0.98 each on average; Sn3's valence shell holds 1.38 s and 3.06 p electrons, of which the p orbital along the axis of Vzz holds 0.91 electrons, and the two across it 1.08 each on average. These counts move charge from anions to cations, so they compare only between sites with like neighbours, and to about 0.03 electron. In our tests an imbalance of under 0.2 electron followed the gradient poorly. In a few test crystals an s electron was worth about +3.6 mm/s of shift, and a p electron −0.4.", "The remaining notes are on the crystal's structure and ground state.", "In its magnetic order, a distortion shifts atoms by up to 0.02 Å, which is averaged out in the structure that is given."]}, "run_times": {"this_property": ["r²SCAN single point with electric field gradients, 2 runs (20 atoms, spin-polarised): 43 s (192 k-points) and 3.2 min (392 k-points) on 16 vCPUs.", "r²SCAN single point (20 atoms, 192 k-points, spin-polarised): 55 s on 16 vCPUs (AMD EPYC).", "Together these used 77 vCPU-minutes."]}}